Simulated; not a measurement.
{"formula": "ZnNi9O10", "space_group": "P-1", "property": "magnetic ground state among collinear orders", "method": {"name": "r²SCAN+U (U = 2.4 eV on Ni)", "program": "dft", "known_error": "On oxides and halides with a U in our tests, it told rightly whether a magnet has a net moment or is an antiferromagnet in 158 of 184, missed measured ordered moments by 0.3 μB on average, and gave an order to 10 of 11 that really have none. Its competing phases and elements may have used one too. Put on one zero, their energies agreed within 0.13 meV per atom in nine of ten, but about one magnetic run in fifty ended in another state."}, "notes": ["The moments are spins alone, and a site's is that within a sphere whose radius is about 0.4 of its atom's shortest bond.", "A label such as Ni1 counts that element's sites, in the structure's order.", "In our tests on oxides of divalent Mn or Ni, the gap in r²SCAN with a U was mostly too narrow, by up to 1.8 eV."], "caution": "Some of these results are doubtful; see the notes after them.", "structure": {"cell": {"a": 5.135, "b": 5.924, "c": 6.625, "alpha": 77.18, "beta": 75.09, "gamma": 73.28}, "sites": [["Zn", "1a", 0, 0, 0], ["Ni", "1c", 0, 0.5, 0], ["Ni", "2i", 0.2005, 0.3002, 0.5996], ["Ni", "2i", 0.2005, 0.7995, 0.6001], ["Ni", "2i", 0.3989, 0.6, 0.2005], ["Ni", "2i", 0.3997, 0.1002, 0.2005], ["O", "1f", 0.5, 0, 0.5], ["O", "1h", 0.5, 0.5, 0.5], ["O", "2i", 0.0997, 0.4003, 0.2999], ["O", "2i", 0.1004, 0.8993, 0.3023], ["O", "2i", 0.3017, 0.6982, 0.8987], ["O", "2i", 0.3025, 0.2012, 0.8994]], "relaxed_in": "r²SCAN+U (U = 2.4 eV on Ni)", "starting_structure": "a calculated one from the Materials Project"}, "values": {"magnetic_order": "antiferromagnetic", "kind_of_order_is_decided_in_this_method": true, "net_moment_μB_per_formula_unit": 0.0, "site_moments_μB": {"Ni1": [1.66, -1.66], "Ni2": [1.66, -1.66], "Ni3": [1.66, -1.66], "Ni4": [1.67, -1.67], "Ni5": [1.66, -1.66], "O4": [0.04, -0.04], "O5": [0.04, -0.04], "O6": [0.04, -0.04]}, "list_of_orders": [{"order": "the ground state's order (spins opposed in none of the Ni2–Ni2 pairs at 2.97 Å, half of the Ni3–Ni4 pairs at 2.97 Å, half of the Ni2–Ni5 pairs at 2.97 Å, 3/4 of the Ni2–Ni3 pairs at 2.97 Å, none of the Ni1–Ni5 pairs at 2.97 Å, all of the Ni5–Ni5 pairs at 4.20 Å, all of the Ni2–Ni2 pairs at 4.20 Å and all of the Ni3–Ni3 pairs at 4.20 Å)", "energy_meV_per_magnetic_atom": -95}, {"order": "spins opposed in none of the Ni2–Ni2 pairs at 2.97 Å, half of the Ni3–Ni4 pairs at 2.97 Å, half of the Ni2–Ni5 pairs at 2.97 Å, 1/4 of the Ni2–Ni3 pairs at 2.97 Å, none of the Ni1–Ni5 pairs at 2.97 Å, all of the Ni5–Ni5 pairs at 4.20 Å, all of the Ni2–Ni2 pairs at 4.20 Å and all of the Ni3–Ni3 pairs at 4.20 Å", "energy_meV_per_magnetic_atom": -70}, {"order": "spins opposed in none of the Ni2–Ni2 pairs at 2.97 Å, half of the Ni3–Ni4 pairs at 2.97 Å, half of the Ni2–Ni5 pairs at 2.97 Å, 3/4 of the Ni2–Ni3 pairs at 2.97 Å, all of the Ni1–Ni5 pairs at 2.97 Å, all of the Ni5–Ni5 pairs at 4.20 Å, all of the Ni2–Ni2 pairs at 4.20 Å and all of the Ni3–Ni3 pairs at 4.20 Å", "energy_meV_per_magnetic_atom": -69}, {"order": "parallel spins", "energy_meV_per_magnetic_atom": 0}]}, "ground_state": {"method": "r²SCAN+U", "program": "dft", "energy_above_hull_meV_per_atom": 13}, "notes_on_the_results": {"notes": ["By their coarse meshes of k-points, the list's energies can be several meV off.", "Spins are opposed in half of the Ni2–Ni5 pairs at 2.96 Å and in half of the Ni3–Ni4 pairs at 2.96 Å. The pairs that O bridges at over 140° are Ni–O–Ni at 4.19 Å (179 to 180°), all opposed.", "This is the lowest state found from 52 collinear starts. The list's distances and energies, per Ni, are from rougher runs with fewer k-points, on the structure relaxed from parallel spins. With the two compared states relaxed and with the full k-points, this state lies 96 meV per Ni below parallel spins. The list leaves out further states, from −67 up."]}}